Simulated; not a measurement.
{"formula": "Sr3Au4Si4", "space_group": "Immm", "property": "Mössbauer parameters", "of": {"nucleus": "197Au"}, "method": {"name": "r²SCAN", "program": "dft", "known_error": "Those of linear gold(I) were 11 to 38% too small, and those of square-planar gold(III) up to 1.9 mm/s off, most of all where the measured one is near zero."}, "notes": ["Spin–orbit coupling is left out, which can move the gradients at and beside Au. In our tests it moved some heavy elements' by next to nothing, and Bi's in Bi₂Se₃ by over half.", "The line was fitted to shifts from −1.47 to +2.45 mm/s, so one outside that range may be further off."], "caution": "Some of these results are doubtful; see the notes after them.", "structure": {"cell": {"a": 4.383, "b": 4.517, "c": 24.735}, "sites": [["Sr", "2a", 0, 0, 0], ["Sr", "4j", 0.5, 0, 0.1477], ["Au", "4i", 0, 0, 0.2493], ["Au", "4j", 0.5, 0, 0.4035], ["Si", "4i", 0, 0, 0.4521], ["Si", "4j", 0.5, 0, 0.3032]], "relaxed_in": "r²SCAN", "starting_structure": "a calculated one from the Alexandria database"}, "values": {"sites": {"Au1": {"isomer_shift_mm_per_s": null, "quadrupole_splitting_mm_per_s": -0.12, "Vzz_1e21_V_per_m2": -1.05, "asymmetry": 0.8, "Vzz_axis": "along c"}, "Au2": {"isomer_shift_mm_per_s": null, "quadrupole_splitting_mm_per_s": 4.25, "Vzz_1e21_V_per_m2": 39.9, "asymmetry": 0.18, "Vzz_axis": "along b"}}}, "ground_state": {"method": "r²SCAN", "program": "dft", "energy_above_hull_meV_per_atom": 21, "magnetic_order": "none"}, "notes_on_the_results": {"notes": ["The parameters are for atoms at rest. Velocities are for the γ ray of 77.3 keV. The splitting has the sign of eQVzz, for the ground level's tabulated quadrupole moment Q of +547 mb (Stone, IAEA, INDC(NDS)-0833, 2021). A site's number counts its element's sites in the structure's order.", "At Au1 the isomer shift comes out as +2.94 mm/s.", "At Au1, a coarser mesh of k-points changes the quadrupole splitting by 0.02 mm/s.", "At Au2 the isomer shift comes out as +4.79 mm/s.", "By Löwdin's projections in the DFT code, Au1's d orbitals hold 9.58 electrons, and dxy + dx²−y² − (dxz + dyz)/2 − dz² is +0.01, with z along the axis of Vzz; Au2's d orbitals hold 9.57 electrons, and dxy + dx²−y² − (dxz + dyz)/2 − dz² is −0.07, with z along the axis of Vzz. These counts move charge from anions to cations, so they compare only between sites with like neighbours, and to about 0.03 electron. A positive imbalance makes Vzz more positive, but uneven p orbitals, which aren't counted, often outweigh it.", "The isomer shift is against a source in Pt, from the density at the nucleus by a straight line that is fitted to the measured shifts of 12 sites. It misses those by nearly a fifth of their range, so the shift isn't given as a value."]}, "run_times": {"this_property": ["r²SCAN single point with electric field gradients (11 atoms, 800 k-points): 2.0 min on 4 vCPUs (Intel Xeon).", "r²SCAN single point with electric field gradients on a coarser k-mesh as a check (11 atoms, 432 k-points): 62 s on 4 vCPUs (Intel Xeon).", "r²SCAN single point (11 atoms, 432 k-points): 14 s on 16 vCPUs (AMD EPYC).", "Together these used 16 vCPU-minutes."]}}